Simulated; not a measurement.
{"material": "amorphous Si₀.₆Mg₀.₄O₁.₆ on GaN", "family": "amorphous insulators on GaN and silicon carbide", "design": {"channel": "GaN", "host": "Si", "guest": "Mg", "share": 0.4, "nitrogen": 0}, "what": "one periodic stack of amorphous Si₀.₆Mg₀.₄O₁.₆ and GaN(0001), with two interfaces", "formula": "Ga120Mg20H18N120O89Si30", "method": "Quenched from the melt with the learned potential PET-MAD, and partly relaxed in r²SCAN with the channel's inner planes held. The barriers use this stack's line-up, HSE06 edges for the channel, and dielectric-dependent PBE0 edges for the vibrating glass. The channel is two mirrored halves, whose backs are capped with hydrogen and face each other across a gap.", "check_against_measurements": {"summary": "Barriers for holes were compared with 18 photoemission values from three groups, mostly of simple oxides on GaN. A change of insulator within one group's values was 0.63 eV off, against 1.03 eV for predicting no change, but among the metal oxides alone it was hardly better than predicting no change. Barriers for electrons failed the same check (1.6 eV off, no better than no change), and oxynitrides, the interface's own dipole and the other properties are unchecked.", "properties": {"barrier for holes": {"bar": "missed, with an error in a change of 0.63 eV, where 0.5 was allowed and predicting no change gives 1.03", "least_change_taken_as_resolved": "0.65 eV"}}, "failed": {"barrier for electrons": "an error in a change of 1.63 eV, against a bar of 0.50 and 1.60 for predicting no change"}}, "known_limit": "Against 12 measured cases on GaN and SiC, ten of this method's conduction edges were within about 0.8 eV, as often high as low. MgO's was about 3 eV too low, and that of an oxide of Al and Ti 1.5 eV too high. So a change in the barrier for electrons between insulators was no better than predicting none.", "caveats": ["By our own rule, a cell is partly crystallised if its cations' strongest Bragg peak is over half a perfect crystal's. Glassy ones have 0.15 to 0.4 of it, and some lie between.", "The hybrid's gaps of these glasses can miss those of real films by about 2 eV either way. Silica's is 9.9 eV against a measured 8.9 (Afanas'ev and Stesmans, 2000), and MgO's barriers on GaN are 2.3 eV for holes and 0.1 for electrons, against a measured 1.2 and 2.8 (Supardan and colleagues, 2019)."], "against_photoemission": "This very pair wasn't compared. In the check's SiO₂ on GaN, the barrier for holes is within 0.1 eV of the median of 2 series of measurements (whose values span 1.2 eV). This design may miss by another amount.", "quench_ps": 13.8, "partly_crystallised": false, "strongest_bragg_peak_of_the_cations": 0.255, "barriers_ev": {"electrons": 3.089, "holes": 1.761}, "r2scan_gap_at_one_k_point_ev": 2.013, "largest_force_left_ev_angstrom": 0.123, "structure_from_learned_potential": {"lattice_angstrom": [[9.567, 5.524, 0.0], [-9.567, 5.524, 0.0], [0.0, 0.0, 47.903]], "sites_fractional": [["Ga", 0.9939, 0.4961, 0.5845], ["Ga", 0.1682, 0.8288, 0.5844], ["Ga", 0.0024, 0.997, 0.585], ["Ga", 0.1689, 0.3376, 0.5864], ["Ga", 0.3354, 0.6651, 0.5853], ["Ga", 0.3331, 0.1624, 0.5826], ["Ga", 0.5042, 0.4984, 0.5875], ["Ga", 0.6682, 0.8331, 0.586], ["Ga", 0.5013, 0.9989, 0.5855], ["Ga", 0.6668, 0.3335, 0.5866], ["Ga", 0.8358, 0.6626, 0.5867], ["Ga", 0.8316, 0.1647, 0.5834], ["N", 0.1657, 0.6612, 0.5726], ["N", 0.3353, 0.9932, 0.5708], ["N", 0.1649, 0.169, 0.5726], ["N", 0.3374, 0.4991, 0.573], ["N", 0.5014, 0.8306, 0.5724], ["N", 0.4997, 0.3318, 0.5726], ["N", 0.6699, 0.6671, 0.5737], ["N", 0.8361, 0.9982, 0.5721], ["N", 0.6654, 0.1671, 0.5718], ["N", 0.8309, 0.4981, 0.5708], ["N", 0.0013, 0.8298, 0.572], ["N", 0.0007, 0.3317, 0.5723], ["Ga", 0.1665, 0.666, 0.5315], ["Ga", 0.3339, 0.9985, 0.5308], ["Ga", 0.1658, 0.1674, 0.5315], ["Ga", 0.3343, 0.4997, 0.5319], ["Ga", 0.5003, 0.8332, 0.5316], ["Ga", 0.5009, 0.3341, 0.5317], ["Ga", 0.6674, 0.6667, 0.5323], ["Ga", 0.8338, 0.9993, 0.5313], ["Ga", 0.6659, 0.1673, 0.5314], ["Ga", 0.8326, 0.4999, 0.5311], ["Ga", 0.9997, 0.8322, 0.5314], ["Ga", 0.0005, 0.3333, 0.5314], ["N", 0.0, 0.5, 0.5181], ["N", 0.1667, 0.8333, 0.5181], ["N", 0.0, 0.0, 0.5181], ["N", 0.1667, 0.3333, 0.5181], ["N", 0.3333, 0.6667, 0.5181], ["N", 0.3333, 0.1667, 0.5181], ["N", 0.5, 0.5, 0.5181], ["N", 0.6667, 0.8333, 0.5181], ["N", 0.5, 0.0, 0.5181], ["N", 0.6667, 0.3333, 0.5181], ["N", 0.8333, 0.6667, 0.5181], ["N", 0.8333, 0.1667, 0.5181], ["Ga", 0.0, 0.5, 0.4773], ["Ga", 0.1667, 0.8333, 0.4773], ["Ga", 0.0, 0.0, 0.4773], ["Ga", 0.1667, 0.3333, 0.4773], ["Ga", 0.3333, 0.6667, 0.4773], ["Ga", 0.3333, 0.1667, 0.4773], ["Ga", 0.5, 0.5, 0.4773], ["Ga", 0.6667, 0.8333, 0.4773], ["Ga", 0.5, 0.0, 0.4773], ["Ga", 0.6667, 0.3333, 0.4773], ["Ga", 0.8333, 0.6667, 0.4773], ["Ga", 0.8333, 0.1667, 0.4773], ["N", 0.1667, 0.6667, 0.4639], ["N", 0.3333, 1.0, 0.4639], ["N", 0.1667, 0.1667, 0.4639], ["N", 0.3333, 0.5, 0.4639], ["N", 0.5, 0.8333, 0.4639], ["N", 0.5, 0.3333, 0.4639], ["N", 0.6667, 0.6667, 0.4639], ["N", 0.8333, 1.0, 0.4639], ["N", 0.6667, 0.1667, 0.4639], ["N", 0.8333, 0.5, 0.4639], ["N", 0.0, 0.8333, 0.4639], ["N", 1.0, 0.3333, 0.4639], ["Ga", 0.1667, 0.6667, 0.4231], ["Ga", 0.3333, 1.0, 0.4231], ["Ga", 0.1667, 0.1667, 0.4231], ["Ga", 0.3333, 0.5, 0.4231], ["Ga", 0.5, 0.8333, 0.4231], ["Ga", 0.5, 0.3333, 0.4231], ["Ga", 0.6667, 0.6667, 0.4231], ["Ga", 0.8333, 1.0, 0.4231], ["Ga", 0.6667, 0.1667, 0.4231], ["Ga", 0.8333, 0.5, 0.4231], ["Ga", 0.0, 0.8333, 0.4231], ["Ga", 1.0, 0.3333, 0.4231], ["N", 0.0, 0.5, 0.4097], ["N", 0.1667, 0.8333, 0.4097], ["N", 0.0, 0.0, 0.4097], ["N", 0.1667, 0.3333, 0.4097], ["N", 0.3333, 0.6667, 0.4097], ["N", 0.3333, 0.1667, 0.4097], ["N", 0.5, 0.5, 0.4097], ["N", 0.6667, 0.8333, 0.4097], ["N", 0.5, 0.0, 0.4097], ["N", 0.6667, 0.3333, 0.4097], ["N", 0.8333, 0.6667, 0.4097], ["N", 0.8333, 0.1667, 0.4097], ["Ga", 0.0, 0.5, 0.3689], ["Ga", 0.1667, 0.8333, 0.3689], ["Ga", 0.0, 0.0, 0.3689], ["Ga", 0.1667, 0.3333, 0.3689], ["Ga", 0.3333, 0.6667, 0.3689], ["Ga", 0.3333, 0.1667, 0.3689], ["Ga", 0.5, 0.5, 0.3689], ["Ga", 0.6667, 0.8333, 0.3689], ["Ga", 0.5, 0.0, 0.3689], ["Ga", 0.6667, 0.3333, 0.3689], ["Ga", 0.8333, 0.6667, 0.3689], ["Ga", 0.8333, 0.1667, 0.3689], ["N", 0.1667, 0.6667, 0.3555], ["N", 0.3333, 1.0, 0.3555], ["N", 0.1667, 0.1667, 0.3555], ["N", 0.3333, 0.5, 0.3555], ["N", 0.5, 0.8333, 0.3555], ["N", 0.5, 0.3333, 0.3555], ["N", 0.6667, 0.6667, 0.3555], ["N", 0.8333, 1.0, 0.3555], ["N", 0.6667, 0.1667, 0.3555], ["N", 0.8333, 0.5, 0.3555], ["N", 0.0, 0.8333, 0.3555], ["N", 1.0, 0.3333, 0.3555], ["H", 0.3333, 1.0, 0.3342], ["H", 0.1667, 0.1667, 0.3342], ["H", 0.3333, 0.5, 0.3342], ["H", 0.5, 0.8333, 0.3342], ["H", 0.6667, 0.6667, 0.3342], ["H", 0.6667, 0.1667, 0.3342], ["H", 0.8333, 0.5, 0.3342], ["H", 0.0, 0.8333, 0.3342], ["H", 1.0, 0.3333, 0.3342], ["Ga", 0.0063, 0.4972, 0.9997], ["Ga", 0.1674, 0.8337, 0.0029], ["Ga", 0.0077, 0.0035, 0.9992], ["Ga", 0.163, 0.3273, 0.9997], ["Ga", 0.3338, 0.6733, 0.9985], ["Ga", 0.3479, 0.1733, 0.0013], ["Ga", 0.4974, 0.505, 0.9972], ["Ga", 0.6705, 0.8336, 0.9979], ["Ga", 0.5058, 0.0004, 1.0], ["Ga", 0.6595, 0.3305, 0.0034], ["Ga", 0.8359, 0.6674, 0.0015], ["Ga", 0.8358, 0.1628, 0.0017], ["N", 0.1666, 0.6664, 0.0141], ["N", 0.3397, 0.0006, 0.0133], ["N", 0.1767, 0.165, 0.0137], ["N", 0.3296, 0.5021, 0.0114], ["N", 0.5025, 0.8324, 0.013], ["N", 0.5046, 0.3471, 0.0152], ["N", 0.666, 0.6663, 0.012], ["N", 0.8385, 0.9967, 0.0134], ["N", 0.6677, 0.168, 0.0135], ["N", 0.8346, 0.4953, 0.0118], ["N", 0.0018, 0.8354, 0.015], ["N", 0.9979, 0.3299, 0.0146], ["Ga", 0.1672, 0.6662, 0.0544], ["Ga", 0.3346, 0.0003, 0.0544], ["Ga", 0.1675, 0.166, 0.0541], ["Ga", 0.3328, 0.5003, 0.053], ["Ga", 0.5002, 0.8326, 0.0538], ["Ga", 0.5001, 0.3359, 0.0552], ["Ga", 0.6657, 0.6666, 0.0533], ["Ga", 0.8341, 0.9984, 0.054], ["Ga", 0.6667, 0.1662, 0.0547], ["Ga", 0.8346, 0.4999, 0.054], ["Ga", 0.0003, 0.8345, 0.0548], ["Ga", 1.0, 0.3329, 0.0545], ["N", 0.0, 0.5, 0.0676], ["N", 0.1667, 0.8333, 0.0676], ["N", 0.0, 0.0, 0.0676], ["N", 0.1667, 0.3333, 0.0676], ["N", 0.3333, 0.6667, 0.0676], ["N", 0.3333, 0.1667, 0.0676], ["N", 0.5, 0.5, 0.0676], ["N", 0.6667, 0.8333, 0.0676], ["N", 0.5, 0.0, 0.0676], ["N", 0.6667, 0.3333, 0.0676], ["N", 0.8333, 0.6667, 0.0676], ["N", 0.8333, 0.1667, 0.0676], ["Ga", 0.0, 0.5, 0.1084], ["Ga", 0.1667, 0.8333, 0.1084], ["Ga", 0.0, 0.0, 0.1084], ["Ga", 0.1667, 0.3333, 0.1084], ["Ga", 0.3333, 0.6667, 0.1084], ["Ga", 0.3333, 0.1667, 0.1084], ["Ga", 0.5, 0.5, 0.1084], ["Ga", 0.6667, 0.8333, 0.1084], ["Ga", 0.5, 0.0, 0.1084], ["Ga", 0.6667, 0.3333, 0.1084], ["Ga", 0.8333, 0.6667, 0.1084], ["Ga", 0.8333, 0.1667, 0.1084], ["N", 0.1667, 0.6667, 0.1218], ["N", 0.3333, 1.0, 0.1218], ["N", 0.1667, 0.1667, 0.1218], ["N", 0.3333, 0.5, 0.1218], ["N", 0.5, 0.8333, 0.1218], ["N", 0.5, 0.3333, 0.1218], ["N", 0.6667, 0.6667, 0.1218], ["N", 0.8333, 1.0, 0.1218], ["N", 0.6667, 0.1667, 0.1218], ["N", 0.8333, 0.5, 0.1218], ["N", 0.0, 0.8333, 0.1218], ["N", 1.0, 0.3333, 0.1218], ["Ga", 0.1667, 0.6667, 0.1627], ["Ga", 0.3333, 1.0, 0.1627], ["Ga", 0.1667, 0.1667, 0.1627], ["Ga", 0.3333, 0.5, 0.1627], ["Ga", 0.5, 0.8333, 0.1627], ["Ga", 0.5, 0.3333, 0.1627], ["Ga", 0.6667, 0.6667, 0.1627], ["Ga", 0.8333, 1.0, 0.1627], ["Ga", 0.6667, 0.1667, 0.1627], ["Ga", 0.8333, 0.5, 0.1627], ["Ga", 0.0, 0.8333, 0.1627], ["Ga", 1.0, 0.3333, 0.1627], ["N", 0.0, 0.5, 0.176], ["N", 0.1667, 0.8333, 0.176], ["N", 0.0, 0.0, 0.176], ["N", 0.1667, 0.3333, 0.176], ["N", 0.3333, 0.6667, 0.176], ["N", 0.3333, 0.1667, 0.176], ["N", 0.5, 0.5, 0.176], ["N", 0.6667, 0.8333, 0.176], ["N", 0.5, 0.0, 0.176], ["N", 0.6667, 0.3333, 0.176], ["N", 0.8333, 0.6667, 0.176], ["N", 0.8333, 0.1667, 0.176], ["Ga", 0.0, 0.5, 0.2169], ["Ga", 0.1667, 0.8333, 0.2169], ["Ga", 0.0, 0.0, 0.2169], ["Ga", 0.1667, 0.3333, 0.2169], ["Ga", 0.3333, 0.6667, 0.2169], ["Ga", 0.3333, 0.1667, 0.2169], ["Ga", 0.5, 0.5, 0.2169], ["Ga", 0.6667, 0.8333, 0.2169], ["Ga", 0.5, 0.0, 0.2169], ["Ga", 0.6667, 0.3333, 0.2169], ["Ga", 0.8333, 0.6667, 0.2169], ["Ga", 0.8333, 0.1667, 0.2169], ["N", 0.1667, 0.6667, 0.2302], ["N", 0.3333, 1.0, 0.2302], ["N", 0.1667, 0.1667, 0.2302], ["N", 0.3333, 0.5, 0.2302], ["N", 0.5, 0.8333, 0.2302], ["N", 0.5, 0.3333, 0.2302], ["N", 0.6667, 0.6667, 0.2302], ["N", 0.8333, 1.0, 0.2302], ["N", 0.6667, 0.1667, 0.2302], ["N", 0.8333, 0.5, 0.2302], ["N", 0.0, 0.8333, 0.2302], ["N", 1.0, 0.3333, 0.2302], ["H", 0.3333, 1.0, 0.2515], ["H", 0.1667, 0.1667, 0.2515], ["H", 0.3333, 0.5, 0.2515], ["H", 0.5, 0.8333, 0.2515], ["H", 0.6667, 0.6667, 0.2515], ["H", 0.6667, 0.1667, 0.2515], ["H", 0.8333, 0.5, 0.2515], ["H", 0.0, 0.8333, 0.2515], ["H", 1.0, 0.3333, 0.2515], ["O", 0.6807, 0.0299, 0.6689], ["Si", 0.8374, 0.1165, 0.6898], ["O", 0.1258, 0.6324, 0.9177], ["O", 0.3615, 0.2865, 0.654], ["O", 0.35, 0.9064, 0.734], ["O", 0.3814, 0.9579, 0.789], ["Si", 0.3027, 0.968, 0.7602], ["Mg", 0.8402, 0.8696, 0.648], ["O", 0.8209, 0.611, 0.7214], ["Mg", 0.2467, 0.5104, 0.8134], ["O", 0.9925, 0.5941, 0.826], ["O", 0.3401, 0.296, 0.9297], ["O", 0.7648, 0.689, 0.7809], ["O", 0.5263, 0.4321, 0.7894], ["O", 0.0679, 0.4825, 0.9642], ["O", 0.0058, 0.7869, 0.9195], ["O", 0.9516, 0.4693, 0.6222], ["O", 0.4768, 0.178, 0.6865], ["O", 0.3518, 0.0671, 0.9237], ["O", 0.6786, 0.823, 0.8305], ["O", 0.3886, 0.6855, 0.7199], ["O", 0.4139, 0.3176, 0.8693], ["O", 0.6787, 0.0524, 0.8134], ["Mg", 0.0725, 0.3413, 0.7648], ["O", 0.1603, 0.3779, 0.6252], ["O", 0.0178, 0.9646, 0.6237], ["Si", 0.4423, 0.2229, 0.9348], ["O", 0.3586, 0.1342, 0.7596], ["Si", 0.7273, 0.0662, 0.7814], ["Si", 0.2489, 0.5214, 0.6442], ["O", 0.8659, 0.1564, 0.8725], ["O", 0.6917, 0.7465, 0.7298], ["O", 0.9122, 0.0454, 0.6699], ["O", 0.3159, 0.7126, 0.9595], ["O", 0.2103, 0.8511, 0.8315], ["O", 0.9228, 0.9536, 0.8795], ["O", 0.8979, 0.0705, 0.7196], ["Mg", 0.9676, 0.3173, 0.6419], ["O", 0.4736, 0.5355, 0.901], ["O", 0.5956, 0.3369, 0.9232], ["Si", 0.6712, 0.9971, 0.9493], ["Mg", 0.7529, 0.5201, 0.7584], ["O", 0.2428, 0.1845, 0.7021], ["Mg", 0.968, 0.8244, 0.7882], ["O", 0.4378, 0.8166, 0.8261], ["O", 0.6918, 0.2363, 0.887], ["O", 0.7172, 0.1404, 0.7122], ["Si", 0.6767, 0.0123, 0.6351], ["O", 0.3222, 0.6611, 0.6241], ["Mg", 0.0502, 0.0402, 0.6946], ["O", 0.1989, 0.0133, 0.666], ["O", 0.2987, 0.1059, 0.618], ["Si", 0.745, 0.3551, 0.9121], ["O", 0.6884, 0.1713, 0.7658], ["Si", 0.9516, 0.0732, 0.7513], ["O", 0.4576, 0.2163, 0.9689], ["Mg", 0.0062, 0.4753, 0.6955], ["O", 0.2807, 0.2015, 0.8214], ["Si", 0.4631, 0.4531, 0.6555], ["O", 0.8965, 0.1431, 0.7754], ["Mg", 0.8059, 0.8034, 0.8568], ["O", 0.8462, 0.5181, 0.9009], ["Si", 0.9837, 0.1165, 0.8826], ["O", 0.6943, 0.8786, 0.6246], ["Si", 0.1691, 0.9812, 0.6328], ["O", 0.8321, 0.329, 0.9345], ["O", 0.0235, 0.9695, 0.9603], ["O", 0.6922, 0.3531, 0.7335], ["O", 0.3631, 0.5192, 0.6651], ["O", 0.5289, 0.9976, 0.961], ["Mg", 0.5275, 0.0371, 0.692], ["O", 0.4824, 0.5231, 0.9591], ["Si", 0.0093, 0.8183, 0.9523], ["Mg", 0.2524, 0.7592, 0.6506], ["O", 0.7684, 0.7487, 0.6785], ["O", 0.666, 0.912, 0.7682], ["O", 0.9482, 0.8024, 0.83], ["Si", 0.8194, 0.749, 0.7091], ["Si", 0.307, 0.7652, 0.7129], ["O", 0.2577, 0.4905, 0.9295], ["Si", 0.0005, 0.6537, 0.9038], ["O", 0.6612, 0.8538, 0.9601], ["O", 0.8396, 0.4783, 0.6701], ["Si", 0.0403, 0.5658, 0.7959], ["O", 0.6813, 0.365, 0.6242], ["Mg", 0.1385, 0.1472, 0.9386], ["O", 0.4424, 0.4486, 0.7382], ["Mg", 0.0296, 0.7306, 0.7346], ["Si", 0.3345, 0.1705, 0.6775], ["Si", 0.191, 0.5806, 0.9427], ["O", 0.3413, 0.4594, 0.8458], ["O", 0.0514, 0.7183, 0.8733], ["O", 0.1065, 0.2539, 0.966], ["Si", 0.4435, 0.4949, 0.7701], ["O", 0.1133, 0.1878, 0.7521], ["Si", 0.7117, 0.1008, 0.8854], ["Mg", 0.4929, 0.598, 0.7084], ["O", 0.8147, 0.153, 0.6223], ["Mg", 0.9683, 0.2749, 0.9427], ["O", 0.5571, 0.4895, 0.6831], ["O", 0.0222, 0.1766, 0.9139], ["O", 0.6251, 0.5882, 0.854], ["Mg", 0.6284, 0.6269, 0.8131], ["O", 0.5199, 0.5174, 0.6251], ["O", 0.3612, 0.8509, 0.6831], ["O", 0.6803, 0.021, 0.9159], ["Mg", 0.2993, 0.2461, 0.7383], ["O", 0.603, 0.9771, 0.8646], ["O", 0.1268, 0.2095, 0.8634], ["Si", 0.6055, 0.9165, 0.834], ["O", 0.1363, 0.6663, 0.7141], ["O", 0.531, 0.9931, 0.6234], ["O", 0.5372, 0.6628, 0.7768], ["Mg", 0.681, 0.4253, 0.6963], ["Mg", 0.3393, 0.9079, 0.9432], ["O", 0.8927, 0.9172, 0.7637], ["O", 0.8487, 0.6438, 0.6249], ["O", 0.8087, 0.1238, 0.9642], ["Si", 0.3148, 0.8306, 0.811], ["Si", 0.7668, 0.2605, 0.737], ["O", 0.2853, 0.439, 0.7804], ["O", 0.2187, 0.6755, 0.7967], ["Si", 0.4792, 0.4878, 0.8692], ["O", 0.1588, 0.8364, 0.964], ["O", 0.0475, 0.4255, 0.7981], ["O", 0.1358, 0.8727, 0.765], ["Si", 0.8267, 0.4935, 0.6367], ["O", 0.9556, 0.5948, 0.7719], ["O", 0.1697, 0.8363, 0.6246], ["O", 0.9339, 0.2806, 0.681], ["Si", 0.2769, 0.276, 0.849], ["Si", 0.705, 0.7857, 0.7636], ["O", 0.8742, 0.6847, 0.9647], ["O", 0.9822, 0.8654, 0.7144], ["Si", 0.0482, 0.7451, 0.841], ["Mg", 0.418, 0.2271, 0.7956], ["O", 0.9368, 0.3567, 0.7371], ["Si", 0.3932, 0.4671, 0.9309], ["O", 0.145, 0.5497, 0.663]]}, "structure_after_r2scan": {"lattice_angstrom": [[9.567, 5.524, 0.0], [-9.567, 5.524, 0.0], [0.0, 0.0, 47.903]], "sites_fractional": [["Ga", 0.993, 0.4979, 0.5851], ["Ga", 0.1679, 0.8311, 0.585], ["Ga", 0.002, 0.9985, 0.5853], ["Ga", 0.1683, 0.3395, 0.5868], ["Ga", 0.3345, 0.667, 0.586], ["Ga", 0.3327, 0.1641, 0.5832], ["Ga", 0.5032, 0.5005, 0.5879], ["Ga", 0.6676, 0.835, 0.5866], ["Ga", 0.5014, 0.001, 0.5859], ["Ga", 0.6663, 0.3355, 0.5871], ["Ga", 0.8358, 0.6644, 0.587], ["Ga", 0.8312, 0.1666, 0.584], ["N", 0.165, 0.6633, 0.573], ["N", 0.3351, 0.995, 0.5711], ["N", 0.1646, 0.1709, 0.5729], ["N", 0.3364, 0.5012, 0.5733], ["N", 0.5007, 0.8322, 0.5727], ["N", 0.4992, 0.3337, 0.5729], ["N", 0.6697, 0.6692, 0.574], ["N", 0.8358, 0.0001, 0.5725], ["N", 0.6656, 0.1693, 0.5722], ["N", 0.8304, 0.4997, 0.5711], ["N", 0.0013, 0.8316, 0.5722], ["N", 0.9999, 0.3335, 0.5727], ["Ga", 0.1664, 0.6661, 0.5318], ["Ga", 0.334, 0.9986, 0.5311], ["Ga", 0.1658, 0.1676, 0.5318], ["Ga", 0.3343, 0.4999, 0.5322], ["Ga", 0.5003, 0.8333, 0.5319], ["Ga", 0.501, 0.3343, 0.5321], ["Ga", 0.6674, 0.6669, 0.5326], ["Ga", 0.8337, 0.9994, 0.5316], ["Ga", 0.6659, 0.1675, 0.5317], ["Ga", 0.8326, 0.5, 0.5314], ["Ga", 0.9996, 0.8322, 0.5317], ["Ga", 0.0004, 0.3335, 0.5317], ["N", 0.0, 0.5, 0.5181], ["N", 0.1667, 0.8333, 0.5181], ["N", 0.0, 0.0, 0.5181], ["N", 0.1667, 0.3333, 0.5181], ["N", 0.3333, 0.6667, 0.5181], ["N", 0.3333, 0.1667, 0.5181], ["N", 0.5, 0.5, 0.5181], ["N", 0.6667, 0.8333, 0.5181], ["N", 0.5, 0.0, 0.5181], ["N", 0.6667, 0.3333, 0.5181], ["N", 0.8333, 0.6667, 0.5181], ["N", 0.8333, 0.1667, 0.5181], ["Ga", 0.0, 0.5, 0.4773], ["Ga", 0.1667, 0.8333, 0.4773], ["Ga", 0.0, 0.0, 0.4773], ["Ga", 0.1667, 0.3333, 0.4773], ["Ga", 0.3333, 0.6667, 0.4773], ["Ga", 0.3333, 0.1667, 0.4773], ["Ga", 0.5, 0.5, 0.4773], ["Ga", 0.6667, 0.8333, 0.4773], ["Ga", 0.5, 0.0, 0.4773], ["Ga", 0.6667, 0.3333, 0.4773], ["Ga", 0.8333, 0.6667, 0.4773], ["Ga", 0.8333, 0.1667, 0.4773], ["N", 0.1667, 0.6667, 0.4639], ["N", 0.3333, 1.0, 0.4639], ["N", 0.1667, 0.1667, 0.4639], ["N", 0.3333, 0.5, 0.4639], ["N", 0.5, 0.8333, 0.4639], ["N", 0.5, 0.3333, 0.4639], ["N", 0.6667, 0.6667, 0.4639], ["N", 0.8333, 1.0, 0.4639], ["N", 0.6667, 0.1667, 0.4639], ["N", 0.8333, 0.5, 0.4639], ["N", 0.0, 0.8333, 0.4639], ["N", 1.0, 0.3333, 0.4639], ["Ga", 0.1667, 0.6667, 0.4231], ["Ga", 0.3333, 1.0, 0.4231], ["Ga", 0.1667, 0.1667, 0.4231], ["Ga", 0.3333, 0.5, 0.4231], ["Ga", 0.5, 0.8333, 0.4231], ["Ga", 0.5, 0.3333, 0.4231], ["Ga", 0.6667, 0.6667, 0.4231], ["Ga", 0.8333, 1.0, 0.4231], ["Ga", 0.6667, 0.1667, 0.4231], ["Ga", 0.8333, 0.5, 0.4231], ["Ga", 0.0, 0.8333, 0.4231], ["Ga", 1.0, 0.3333, 0.4231], ["N", 0.0, 0.5, 0.4097], ["N", 0.1667, 0.8333, 0.4097], ["N", 0.0, 0.0, 0.4097], ["N", 0.1667, 0.3333, 0.4097], ["N", 0.3333, 0.6667, 0.4097], ["N", 0.3333, 0.1667, 0.4097], ["N", 0.5, 0.5, 0.4097], ["N", 0.6667, 0.8333, 0.4097], ["N", 0.5, 0.0, 0.4097], ["N", 0.6667, 0.3333, 0.4097], ["N", 0.8333, 0.6667, 0.4097], ["N", 0.8333, 0.1667, 0.4097], ["Ga", 0.0, 0.5, 0.3689], ["Ga", 0.1667, 0.8333, 0.3689], ["Ga", 0.0, 0.0, 0.3689], ["Ga", 0.1667, 0.3333, 0.3689], ["Ga", 0.3333, 0.6667, 0.3689], ["Ga", 0.3333, 0.1667, 0.3689], ["Ga", 0.5, 0.5, 0.3689], ["Ga", 0.6667, 0.8333, 0.3689], ["Ga", 0.5, 0.0, 0.3689], ["Ga", 0.6667, 0.3333, 0.3689], ["Ga", 0.8333, 0.6667, 0.3689], ["Ga", 0.8333, 0.1667, 0.3689], ["N", 0.1667, 0.6667, 0.3555], ["N", 0.3333, 1.0, 0.3555], ["N", 0.1667, 0.1667, 0.3555], ["N", 0.3333, 0.5, 0.3555], ["N", 0.5, 0.8333, 0.3555], ["N", 0.5, 0.3333, 0.3555], ["N", 0.6667, 0.6667, 0.3555], ["N", 0.8333, 1.0, 0.3555], ["N", 0.6667, 0.1667, 0.3555], ["N", 0.8333, 0.5, 0.3555], ["N", 0.0, 0.8333, 0.3555], ["N", 1.0, 0.3333, 0.3555], ["H", 0.3333, 1.0, 0.3342], ["H", 0.1667, 0.1667, 0.3342], ["H", 0.3333, 0.5, 0.3342], ["H", 0.5, 0.8333, 0.3342], ["H", 0.6667, 0.6667, 0.3342], ["H", 0.6667, 0.1667, 0.3342], ["H", 0.8333, 0.5, 0.3342], ["H", 0.0, 0.8333, 0.3342], ["H", 1.0, 0.3333, 0.3342], ["Ga", 0.004, 0.4972, 0.9996], ["Ga", 0.1644, 0.8337, 0.0026], ["Ga", 0.0049, 0.0037, 0.999], ["Ga", 0.1604, 0.3268, 0.9992], ["Ga", 0.3315, 0.6733, 0.9982], ["Ga", 0.3461, 0.1742, 0.0009], ["Ga", 0.4946, 0.5052, 0.9968], ["Ga", 0.6679, 0.8344, 0.9976], ["Ga", 0.5033, 0.0005, 0.9996], ["Ga", 0.6576, 0.3307, 0.0026], ["Ga", 0.8329, 0.6673, 0.0013], ["Ga", 0.833, 0.163, 0.0013], ["N", 0.1648, 0.6669, 0.0138], ["N", 0.3372, 0.0008, 0.013], ["N", 0.1744, 0.1647, 0.0134], ["N", 0.3268, 0.5018, 0.0112], ["N", 0.5001, 0.8329, 0.0129], ["N", 0.5031, 0.3476, 0.0149], ["N", 0.6634, 0.6668, 0.0118], ["N", 0.8361, 0.9972, 0.0133], ["N", 0.6651, 0.1681, 0.0133], ["N", 0.8325, 0.4956, 0.0117], ["N", 0.9993, 0.8356, 0.0148], ["N", 0.9958, 0.3296, 0.0143], ["Ga", 0.1671, 0.6663, 0.0542], ["Ga", 0.3344, 0.0003, 0.054], ["Ga", 0.1673, 0.1659, 0.0539], ["Ga", 0.3326, 0.5004, 0.0528], ["Ga", 0.5, 0.8325, 0.0536], ["Ga", 0.5, 0.3361, 0.0549], ["Ga", 0.6653, 0.6666, 0.0531], ["Ga", 0.834, 0.9985, 0.0538], ["Ga", 0.6666, 0.1663, 0.0544], ["Ga", 0.8344, 0.4998, 0.0538], ["Ga", 0.0002, 0.8346, 0.0546], ["Ga", 0.9998, 0.3329, 0.0543], ["N", 0.0, 0.5, 0.0676], ["N", 0.1667, 0.8333, 0.0676], ["N", 0.0, 0.0, 0.0676], ["N", 0.1667, 0.3333, 0.0676], ["N", 0.3333, 0.6667, 0.0676], ["N", 0.3333, 0.1667, 0.0676], ["N", 0.5, 0.5, 0.0676], ["N", 0.6667, 0.8333, 0.0676], ["N", 0.5, 0.0, 0.0676], ["N", 0.6667, 0.3333, 0.0676], ["N", 0.8333, 0.6667, 0.0676], ["N", 0.8333, 0.1667, 0.0676], ["Ga", 0.0, 0.5, 0.1084], ["Ga", 0.1667, 0.8333, 0.1084], ["Ga", 0.0, 0.0, 0.1084], ["Ga", 0.1667, 0.3333, 0.1084], ["Ga", 0.3333, 0.6667, 0.1084], ["Ga", 0.3333, 0.1667, 0.1084], ["Ga", 0.5, 0.5, 0.1084], ["Ga", 0.6667, 0.8333, 0.1084], ["Ga", 0.5, 0.0, 0.1084], ["Ga", 0.6667, 0.3333, 0.1084], ["Ga", 0.8333, 0.6667, 0.1084], ["Ga", 0.8333, 0.1667, 0.1084], ["N", 0.1667, 0.6667, 0.1218], ["N", 0.3333, 1.0, 0.1218], ["N", 0.1667, 0.1667, 0.1218], ["N", 0.3333, 0.5, 0.1218], ["N", 0.5, 0.8333, 0.1218], ["N", 0.5, 0.3333, 0.1218], ["N", 0.6667, 0.6667, 0.1218], ["N", 0.8333, 1.0, 0.1218], ["N", 0.6667, 0.1667, 0.1218], ["N", 0.8333, 0.5, 0.1218], ["N", 0.0, 0.8333, 0.1218], ["N", 1.0, 0.3333, 0.1218], ["Ga", 0.1667, 0.6667, 0.1627], ["Ga", 0.3333, 1.0, 0.1627], ["Ga", 0.1667, 0.1667, 0.1627], ["Ga", 0.3333, 0.5, 0.1627], ["Ga", 0.5, 0.8333, 0.1627], ["Ga", 0.5, 0.3333, 0.1627], ["Ga", 0.6667, 0.6667, 0.1627], ["Ga", 0.8333, 1.0, 0.1627], ["Ga", 0.6667, 0.1667, 0.1627], ["Ga", 0.8333, 0.5, 0.1627], ["Ga", 0.0, 0.8333, 0.1627], ["Ga", 1.0, 0.3333, 0.1627], ["N", 0.0, 0.5, 0.176], ["N", 0.1667, 0.8333, 0.176], ["N", 0.0, 0.0, 0.176], ["N", 0.1667, 0.3333, 0.176], ["N", 0.3333, 0.6667, 0.176], ["N", 0.3333, 0.1667, 0.176], ["N", 0.5, 0.5, 0.176], ["N", 0.6667, 0.8333, 0.176], ["N", 0.5, 0.0, 0.176], ["N", 0.6667, 0.3333, 0.176], ["N", 0.8333, 0.6667, 0.176], ["N", 0.8333, 0.1667, 0.176], ["Ga", 0.0, 0.5, 0.2169], ["Ga", 0.1667, 0.8333, 0.2169], ["Ga", 0.0, 0.0, 0.2169], ["Ga", 0.1667, 0.3333, 0.2169], ["Ga", 0.3333, 0.6667, 0.2169], ["Ga", 0.3333, 0.1667, 0.2169], ["Ga", 0.5, 0.5, 0.2169], ["Ga", 0.6667, 0.8333, 0.2169], ["Ga", 0.5, 0.0, 0.2169], ["Ga", 0.6667, 0.3333, 0.2169], ["Ga", 0.8333, 0.6667, 0.2169], ["Ga", 0.8333, 0.1667, 0.2169], ["N", 0.1667, 0.6667, 0.2302], ["N", 0.3333, 1.0, 0.2302], ["N", 0.1667, 0.1667, 0.2302], ["N", 0.3333, 0.5, 0.2302], ["N", 0.5, 0.8333, 0.2302], ["N", 0.5, 0.3333, 0.2302], ["N", 0.6667, 0.6667, 0.2302], ["N", 0.8333, 1.0, 0.2302], ["N", 0.6667, 0.1667, 0.2302], ["N", 0.8333, 0.5, 0.2302], ["N", 0.0, 0.8333, 0.2302], ["N", 1.0, 0.3333, 0.2302], ["H", 0.3333, 1.0, 0.2515], ["H", 0.1667, 0.1667, 0.2515], ["H", 0.3333, 0.5, 0.2515], ["H", 0.5, 0.8333, 0.2515], ["H", 0.6667, 0.6667, 0.2515], ["H", 0.6667, 0.1667, 0.2515], ["H", 0.8333, 0.5, 0.2515], ["H", 0.0, 0.8333, 0.2515], ["H", 1.0, 0.3333, 0.2515], ["O", 0.6782, 0.0318, 0.6694], ["Si", 0.8344, 0.118, 0.6905], ["O", 0.1207, 0.6316, 0.9177], ["O", 0.3589, 0.2883, 0.6543], ["O", 0.3465, 0.9067, 0.7345], ["O", 0.3772, 0.9574, 0.7894], ["Si", 0.2988, 0.9683, 0.7606], ["Mg", 0.8393, 0.872, 0.6487], ["O", 0.8179, 0.6117, 0.7218], ["Mg", 0.2389, 0.5066, 0.8135], ["O", 0.9879, 0.5931, 0.8263], ["O", 0.3354, 0.2958, 0.9295], ["O", 0.76, 0.6892, 0.7811], ["O", 0.5213, 0.4328, 0.7893], ["O", 0.0636, 0.4819, 0.964], ["O", 0.0003, 0.7856, 0.9192], ["O", 0.9497, 0.4712, 0.6227], ["O", 0.4735, 0.1791, 0.6869], ["O", 0.3456, 0.0663, 0.9236], ["O", 0.6731, 0.8213, 0.8305], ["O", 0.3857, 0.6859, 0.7205], ["O", 0.4076, 0.3144, 0.8696], ["O", 0.6731, 0.0506, 0.8136], ["Mg", 0.0677, 0.3411, 0.7651], ["O", 0.1573, 0.3796, 0.6257], ["O", 0.0165, 0.9666, 0.624], ["Si", 0.4376, 0.2228, 0.9344], ["O", 0.3545, 0.1344, 0.7596], ["Si", 0.7223, 0.0656, 0.7816], ["Si", 0.2455, 0.5226, 0.6449], ["O", 0.8615, 0.1545, 0.8722], ["O", 0.6892, 0.7475, 0.7299], ["O", 0.9101, 0.0484, 0.6703], ["O", 0.3111, 0.7126, 0.9595], ["O", 0.2055, 0.8495, 0.8316], ["O", 0.9167, 0.9505, 0.8796], ["O", 0.8942, 0.0711, 0.7201], ["Mg", 0.9654, 0.3202, 0.6429], ["O", 0.4677, 0.534, 0.9008], ["O", 0.5909, 0.3358, 0.9227], ["Si", 0.6678, 0.997, 0.949], ["Mg", 0.7481, 0.5199, 0.7588], ["O", 0.2397, 0.1875, 0.7023], ["Mg", 0.9632, 0.8245, 0.7885], ["O", 0.4322, 0.8143, 0.8262], ["O", 0.6873, 0.2349, 0.8866], ["O", 0.7134, 0.1408, 0.7127], ["Si", 0.6757, 0.0151, 0.6357], ["O", 0.3186, 0.6624, 0.6248], ["Mg", 0.0471, 0.0422, 0.6953], ["O", 0.1963, 0.0158, 0.6664], ["O", 0.2976, 0.1083, 0.6185], ["Si", 0.7401, 0.3533, 0.9116], ["O", 0.6838, 0.1714, 0.7662], ["Si", 0.9475, 0.0736, 0.7518], ["O", 0.4545, 0.2175, 0.9684], ["Mg", 0.0027, 0.4767, 0.6965], ["O", 0.276, 0.1984, 0.8214], ["Si", 0.4607, 0.4549, 0.6559], ["O", 0.8918, 0.1429, 0.7759], ["Mg", 0.7999, 0.8006, 0.8567], ["O", 0.8412, 0.5165, 0.9006], ["Si", 0.9784, 0.1135, 0.8823], ["O", 0.6941, 0.8819, 0.6251], ["Si", 0.1678, 0.9836, 0.6333], ["O", 0.8271, 0.3274, 0.9341], ["O", 0.0192, 0.9685, 0.9601], ["O", 0.6874, 0.3529, 0.7339], ["O", 0.3601, 0.5201, 0.6655], ["O", 0.5248, 0.9965, 0.9606], ["Mg", 0.524, 0.0379, 0.6927], ["O", 0.4779, 0.5229, 0.9588], ["Si", 0.0041, 0.8171, 0.9519], ["Mg", 0.2488, 0.7598, 0.6516], ["O", 0.7662, 0.7489, 0.6788], ["O", 0.6613, 0.9121, 0.7681], ["O", 0.943, 0.8006, 0.8302], ["Si", 0.8171, 0.7497, 0.7094], ["Si", 0.304, 0.7656, 0.7137], ["O", 0.2527, 0.4901, 0.9294], ["Si", 0.9952, 0.6524, 0.9037], ["O", 0.6593, 0.8545, 0.9599], ["O", 0.8377, 0.481, 0.6705], ["Si", 0.0343, 0.5643, 0.7961], ["O", 0.6802, 0.3669, 0.6246], ["Mg", 0.1337, 0.1456, 0.938], ["O", 0.4384, 0.4496, 0.7383], ["Mg", 0.0263, 0.7312, 0.7352], ["Si", 0.3316, 0.1728, 0.678], ["Si", 0.1865, 0.5804, 0.9426], ["O", 0.3344, 0.4553, 0.8459], ["O", 0.0469, 0.7173, 0.8734], ["O", 0.1034, 0.2533, 0.9655], ["Si", 0.4388, 0.496, 0.7701], ["O", 0.1093, 0.1883, 0.7526], ["Si", 0.7076, 0.0995, 0.8851], ["Mg", 0.4907, 0.5999, 0.7089], ["O", 0.8139, 0.156, 0.6229], ["Mg", 0.9647, 0.2744, 0.9421], ["O", 0.5549, 0.4912, 0.6834], ["O", 0.0173, 0.1751, 0.9135], ["O", 0.6189, 0.5845, 0.854], ["Mg", 0.6222, 0.6258, 0.8129], ["O", 0.5173, 0.5192, 0.6255], ["O", 0.3584, 0.8515, 0.6839], ["O", 0.6768, 0.0204, 0.9156], ["Mg", 0.2955, 0.2473, 0.7387], ["O", 0.598, 0.9753, 0.8646], ["O", 0.1211, 0.206, 0.8633], ["Si", 0.5997, 0.9142, 0.834], ["O", 0.1334, 0.6673, 0.7147], ["O", 0.5306, 0.9961, 0.6237], ["O", 0.5323, 0.6639, 0.7766], ["Mg", 0.6789, 0.4275, 0.6969], ["Mg", 0.3347, 0.9073, 0.9428], ["O", 0.8883, 0.9175, 0.7641], ["O", 0.8479, 0.6462, 0.6252], ["O", 0.8048, 0.1246, 0.9639], ["Si", 0.3097, 0.8287, 0.8111], ["Si", 0.7622, 0.2608, 0.7375], ["O", 0.2805, 0.4391, 0.7803], ["O", 0.2126, 0.6738, 0.7968], ["Si", 0.4727, 0.4846, 0.869], ["O", 0.1538, 0.8357, 0.9637], ["O", 0.0399, 0.4231, 0.7984], ["O", 0.1322, 0.8732, 0.7655], ["Si", 0.825, 0.4958, 0.6372], ["O", 0.9505, 0.595, 0.7723], ["O", 0.1691, 0.8389, 0.6251], ["O", 0.9308, 0.2823, 0.6818], ["Si", 0.2714, 0.2723, 0.8489], ["Si", 0.7008, 0.7862, 0.7637], ["O", 0.8691, 0.6841, 0.9645], ["O", 0.98, 0.8665, 0.7147], ["Si", 0.0436, 0.7441, 0.8411], ["Mg", 0.4141, 0.2283, 0.7954], ["O", 0.9319, 0.3568, 0.7374], ["Si", 0.3883, 0.4667, 0.9306], ["O", 0.1414, 0.5499, 0.6637]]}, "definitions": "The barrier for holes is the channel's valence edge less the insulator's, and that for electrons is the insulator's conduction edge less the channel's. By our own rule, the glass's valence edge passes over one filled level for every 20 anions, which in oxides usually puts it 0.2 to 0.7 eV under the highest, and with nitrogen can put it further. Its conduction edge passes over up to as many empty levels that are spread over fewer than ten atoms.", "run_times": ["r²SCAN and HSE06 on the channel's crystal (4 atoms): 11 s on 16 vCPUs (Intel Xeon).", "melt, quench and vibrations of the glass with PET-MAD, 6 runs (117 atoms): 1,470 to 2,475 s each on 4 vCPUs (AMD EPYC, Intel Xeon).", "r²SCAN relaxation of the glass in the DFT code, 6 runs (117 atoms): 83 to 596 s each on 16 vCPUs (AMD EPYC, Intel Xeon).", "levels of the glass in the DFT code, once with HSE06 and twice with dielectric-dependent PBE0, 6 runs (117 atoms): 192 to 571 s each on 16 vCPUs (AMD EPYC, Intel Xeon).", "melt and quench of the insulator on the channel with PET-MAD, 10 runs (307 atoms): 1,361 to 2,527 s each on 16 vCPUs (AMD EPYC, Intel Xeon).", "r²SCAN relaxation of the stack in the DFT code, 10 runs (397 atoms): 345 to 885 s each on 16 vCPUs (AMD EPYC, Intel Xeon)."]}